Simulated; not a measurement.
{"formula": "NdScGe", "space_group": "I4/mmm", "property": "phonon spectrum", "method": {"name": "harmonic phonons by finite displacements in r²SCAN", "program": "Our DFT code for the forces and phonopy 4.13 for the interpolation, with our own scripts for the force constants and sums", "known_error": "In our tests on crystals that r²SCAN makes magnetic metals, the highest optical frequency at Γ, without any longitudinal shift, was typically 4% from the measured one and at worst 19% (12 crystals), but it gave a stable ferromagnet (hcp Co) a large imaginary mode in two programs."}, "notes": ["The force constants are from frozen waves at 10 distinct wavevectors, on a superlattice that is at least 12 Å across.", "The electrons are smeared by 0.15 eV, which weakens any anomaly that comes from the Fermi surface.", "The sums over the modes are given whether or not the crystal survives to each temperature, and leave out anharmonicity, thermal expansion, the electrons' part and the spins' part.", "The sums also lack the part of the 4f electrons that are held in the core.", "The k-points can move a metal's low modes far: in our tests a denser mesh raised one by half in one metal, and made a large imaginary one real in another.", "The spectrum is that of this magnetic state, and weak moments that the real metal lacks could hide an instability.", "An instability that the Fermi surface causes between the calculated wavevectors could be missed, as could a weak one to a uniform strain.", "The Debye temperature is that of a Debye spectrum with the same mean frequency, and can lie far from the usual one, which rests on the sound waves.", "The dispersion's lines are in the reciprocal axes of the conventional cell, and run from Γ up to the wave that doubles the primitive cell. A point with * is interpolated, which is least sure for the lowest branches, and can make a real mode imaginary.", "Wavevectors q are in the reciprocal axes of the conventional cell.", "Our tests of these vibrations against measurement had no crystal with a partly filled 4f shell in the core.", "The remaining notes are on the crystal's structure and ground state.", "Nd is calculated as trivalent, with its 4f electrons held in the core, so their moment and levels are left out. Its PAW file is pslibrary's, regenerated with an added f projector that was set by agreement with VASP.", "r²SCAN can give a metal moments that are too large, or that the real one lacks, and can choose the wrong order."], "structure": {"cell": {"a": 4.316, "c": 15.998}, "sites": [["Nd", "4e", 0, 0, 0.1774], ["Sc", "4c", 0, 0.5, 0], ["Ge", "4e", 0, 0, 0.3781]], "relaxed_in": "r²SCAN", "starting_structure": "a calculated one from the Materials Project"}, "values": {"has_imaginary_modes": false, "highest_frequency_cm-1": 262, "optical_frequencies_at_gamma_cm-1": [85, 85, 116, 118, 118, 128, 139, 148, 148, 162, 168, 168, 203, 250, 250], "frequencies_at_zone_boundary_cm-1": {"q = (0, 0, 1)": [48, 48, 59, 59, 92, 92, 120, 121, 129, 129, 143, 143, 165, 167, 167, 209, 246, 246], "q = (1/2, 1/2, 0)": [76, 81, 82, 96, 97, 97, 103, 106, 121, 123, 145, 146, 148, 152, 173, 175, 232, 262], "q = (1/2, 0, 1/2)": [79, 93, 94, 95, 96, 105, 120, 125, 135, 139, 148, 153, 171, 179, 179, 200, 203, 205]}, "dispersion_cm-1": {"(ζ, 0, 0)": {"ζ = 0": [0, 0, 0, 85, 85, 116, 118, 118, 128, 139, 148, 148, 162, 168, 168, 203, 250, 250], "ζ = 1/4*": [51, 61, 79, 86, 94, 104, 124, 126, 127, 141, 144, 156, 159, 173, 174, 194, 230, 236], "ζ = 1/2": [79, 92, 95, 95, 96, 105, 120, 125, 136, 139, 147, 153, 171, 179, 179, 200, 203, 205], "ζ = 3/4*": [62, 72, 75, 80, 106, 107, 120, 123, 129, 130, 143, 157, 158, 172, 173, 195, 229, 235], "ζ = 1": [48, 48, 59, 59, 92, 92, 120, 121, 129, 129, 143, 143, 165, 167, 167, 209, 246, 246]}, "(ζ, ζ, 0)": {"ζ = 0": [0, 0, 0, 85, 85, 116, 118, 118, 128, 139, 148, 148, 162, 168, 168, 203, 250, 250], "ζ = 1/8*": [33, 37, 65, 87, 88, 110, 117, 126, 127, 140, 148, 153, 158, 162, 180, 198, 231, 250], "ζ = 1/4": [59, 71, 88, 93, 95, 109, 112, 123, 134, 140, 147, 150, 154, 162, 186, 189, 206, 250], "ζ = 3/8*": [73, 83, 96, 98, 98, 98, 107, 115, 122, 125, 146, 148, 152, 152, 170, 180, 229, 255], "ζ = 1/2": [76, 81, 82, 96, 97, 97, 103, 106, 121, 123, 145, 146, 148, 152, 173, 175, 232, 262]}, "(0, 0, ζ)": {"ζ = 0": [0, 0, 0, 85, 85, 116, 118, 118, 128, 139, 148, 148, 162, 168, 168, 203, 250, 250], "ζ = 1/4*": [14, 14, 26, 82, 82, 115, 119, 119, 127, 137, 148, 148, 162, 168, 168, 204, 249, 249], "ζ = 1/2": [28, 28, 51, 75, 75, 112, 123, 123, 125, 131, 146, 146, 163, 167, 167, 206, 248, 248], "ζ = 3/4*": [40, 40, 66, 66, 74, 105, 123, 124, 127, 127, 144, 144, 165, 167, 167, 208, 247, 247], "ζ = 1": [48, 48, 59, 59, 92, 92, 120, 121, 129, 129, 143, 143, 165, 167, 167, 209, 246, 246]}}, "density_of_states": {"bin_width_cm-1": 20, "percent_of_modes": [0, 1, 2, 7, 17, 10, 17, 18, 11, 6, 3, 4, 4, 0]}, "mean_frequency_cm-1": 137, "mean_frequency_by_element_cm-1": {"Nd": 99, "Sc": 172, "Ge": 140}, "debye_temperature_of_the_mean_frequency_K": 263, "widest_gap_cm-1": 0, "zero_point_energy_meV_per_atom": 25.5, "vibrational_free_energy_meV_per_atom": {"50 K": 25, "100 K": 20, "200 K": -2, "298 K": -35, "600 K": -182, "1000 K": -437}, "vibrational_entropy_J_per_K_mol_atoms": {"50 K": 4.1, "100 K": 13.6, "200 K": 28.1, "298 K": 37.4, "600 K": 54.5, "1000 K": 67.2}, "isochoric_heat_capacity_J_per_K_mol_atoms": {"50 K": 9.1, "100 K": 18.1, "200 K": 22.8, "298 K": 24.0, "600 K": 24.7, "1000 K": 24.9}, "isochoric_specific_heat_at_298_K_J_per_g_K": 0.275, "mean_on_site_force_constant_N_per_m": {"Nd": 89, "Sc": 85, "Ge": 88}, "rms_displacement_along_one_axis_at_298_K_Å": {"Nd": 0.082, "Sc": 0.094, "Ge": 0.084}, "rms_displacement_along_one_axis_at_0_K_Å": {"Nd": 0.036, "Sc": 0.05, "Ge": 0.042}, "rms_displacement_by_axis_at_298_K_Å": {"Nd": {"c": 0.077, "perpendicular to c": 0.085}, "Sc": {"c": 0.102, "perpendicular to c": 0.089}, "Ge": {"c": 0.082, "perpendicular to c": 0.084}}}, "ground_state": {"method": "r²SCAN", "program": "our DFT code", "energy_above_hull_meV_per_atom": 0, "magnetic_order_without_4f_moments": "ferromagnetic"}, "notes_on_the_results": {"notes": ["The zone's boundary is listed only where a wave doubles the cell. The softest mode there has 38% of its kinetic energy on Ge, 38% on Nd and 24% on Sc, and moves the atoms mostly perpendicular to c.", "The spectrum has no gap wider than 6 cm⁻¹.", "The forces are those of its calculated ferromagnetic order at 0 K."]}, "run_times": {"this_property": ["Our DFT code, r²SCAN single point (6 atoms, 576 k-points, spin-polarised): 43 s on 4 vCPUs (Intel Xeon).", "Our DFT code, r²SCAN single point, 39 runs (spin-polarised): from 64 s (6 atoms, 576 k-points) to 12 min (24 atoms, 144 k-points) on 16 vCPUs, summing to 3.5 h.", "phonopy, phonon spectrum and thermal properties from given force constants (6 atoms): 1 s on 4 vCPUs (AMD EPYC).", "phonopy, phonon density of states from given force constants (6 atoms): 1 s on 4 vCPUs (AMD EPYC).", "phonopy, phonon dispersion from given force constants (6 atoms): 1 s on 4 vCPUs (AMD EPYC).", "Together these used 55 vCPU-hours."]}}